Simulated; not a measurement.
{"series": "Wet etching by H₃PO₄, with 3 further water molecules: In(OH)₂(H₂O) bound to a metal through O", "what_changes": "the group that leaves", "about": "These values are gathered from the members' own records, and the series may have further members that aren't given here. A pair of members is compared in the methods that have both. The methods disagree on it if two put it in opposite orders, each by more than any stated margin, and it's otherwise too close to tell if one is within that margin. Signs are counted likewise. A percentage is null where the mean size is within the margin. Agreement between methods doesn't show that they're right.", "quantities": [{"quantity": "the free-energy barrier at 25 °C, in kJ/mol, as the largest rise from the separate reactants, their complex or an intermediate", "methods_and_checks": ["Each cluster is a free molecule, whose name gives the bond that breaks after a dash, or as atoms 1 and 2 of its SMILES, and one step's rate isn't a film's etch rate. The functionals' values are def2-TZVPD single points by PySCF 2.15.1, in SMD water unless another continuum is named, on B3LYP-D4's structures, which a learned potential proposed, and with B3LYP-D4's vibrations. Any CCSD(T) is Psi4 1.11's DLPNO, with MP2's correction to the basis limit and ωB97M-V's solvation. The separate reactants are the cluster alone, and the etchant with its waters, each at 1 mol/L but for water, which is pure. Every method's barrier is along the path whose top is the lowest found by ωB97M-V, though it may start from a minimum beside that path, and every method's highest free energy is on that same path, which needn't be the lowest by the other methods. These calculations missed their check against measurements. ωB97M-V's barriers are 13 kJ/mol (17%) off on average for molecules in water, and order 49 of 53 clearly different pairs rightly, but its differences are about as far off as the measured ones are large. Against films' etch rates it's 27 kJ/mol (30%) off for Si, Ge and their compounds, and 44 (54%) too low for metals' oxides. It orders only 24 of 35 clear pairs of films rightly, and wrongly makes nitride faster than silica in dilute HF, and Ge slower than Si in H₂O₂.", "A metal starts with at most four neighbours here, fewer than it has in many solids, and so may react far more easily than its film. Its levels include its uptake of water, which is taken to be fast, so they aren't like for like with a nonmetal's. It can take up only the case's own few waters, which it shares with any second metal, so it may still have too few."], "members": [{"member": "In(OH)₂(H₂O)–OIn(OH)₂(H₂O)", "note": "Binding first. The cluster's form has OH(In) and OH(In)(In) in place of the named form's O(In)(In) and OH₂(In), since none was found that is clearly lower by ωB97M-V.", "ωB97M-V": 46.1, "PBE0-D3(BJ)": 46.3, "r²SCAN-D4": 44.3, "LC-ωPBE-D3(BJ)": 49.5, "ωB97M-V in C-PCM": 41.7}, {"member": "In(OH)₂(H₂O)–OGa(OH)₂(H₂O)", "note": "Binding first. The cluster's form has OH(Ga) and OH(Ga)(In) in place of the named form's O(Ga)(In) and OH₂(Ga), since none was found that is clearly lower by ωB97M-V.", "ωB97M-V": 43.6, "PBE0-D3(BJ)": 44.6, "r²SCAN-D4": 38.4, "LC-ωPBE-D3(BJ)": 45.3, "ωB97M-V in C-PCM": 39.5}, {"member": "In(OH)₂(H₂O)–OZn(OH)(H₂O)₂", "note": "Binding first. The cluster's form has OH(In) and OH(In)(Zn) in place of the named form's O(In)(Zn) and OH₂(In), since none was found that is clearly lower by ωB97M-V.", "ωB97M-V": 35.9, "PBE0-D3(BJ)": 28.7, "r²SCAN-D4": 27.1, "LC-ωPBE-D3(BJ)": 31.6, "ωB97M-V in C-PCM": 44.5}, {"member": "In(OH)₂(H₂O)–OSn(OH)₃", "note": "Binding first.", "ωB97M-V": 42.9, "PBE0-D3(BJ)": 36.9, "r²SCAN-D4": 40.7, "LC-ωPBE-D3(BJ)": 41.5, "ωB97M-V in C-PCM": 27.0}], "agreement": {"margin": 4.0, "all methods": {"on_each_member's_sign": {"agree": 4, "disagree": 0}, "on_each_pair's_order": {"agree": 0, "disagree": 2, "too_close_to_tell": 4}}, "PBE0-D3(BJ) against ωB97M-V": {"on_each_member's_sign": {"agree": 4, "disagree": 0}, "on_each_pair's_order": {"agree": 3, "disagree": 0, "too_close_to_tell": 3}, "mean_difference": -3.0, "mean_absolute_difference_as_percent_of_the_mean_size": 8.5, "mean_absolute_difference_in_changes_between_members_as_percent_of_their_mean_size": 98.4}, "r²SCAN-D4 against ωB97M-V": {"on_each_member's_sign": {"agree": 4, "disagree": 0}, "on_each_pair's_order": {"agree": 3, "disagree": 0, "too_close_to_tell": 3}, "mean_difference": -4.5, "mean_absolute_difference_as_percent_of_the_mean_size": 10.7, "mean_absolute_difference_in_changes_between_members_as_percent_of_their_mean_size": 76.7}, "LC-ωPBE-D3(BJ) against ωB97M-V": {"on_each_member's_sign": {"agree": 4, "disagree": 0}, "on_each_pair's_order": {"agree": 3, "disagree": 0, "too_close_to_tell": 3}, "mean_difference": -0.15, "mean_absolute_difference_as_percent_of_the_mean_size": 6.4, "mean_absolute_difference_in_changes_between_members_as_percent_of_their_mean_size": 83.7}, "ωB97M-V in C-PCM against ωB97M-V": {"on_each_member's_sign": {"agree": 4, "disagree": 0}, "on_each_pair's_order": {"agree": 0, "disagree": 2, "too_close_to_tell": 4}, "mean_difference": -3.95, "mean_absolute_difference_as_percent_of_the_mean_size": 19.6, "mean_absolute_difference_in_changes_between_members_as_percent_of_their_mean_size": 235.8}}}, {"quantity": "the path's highest free energy above the separate reactants at 25 °C, in kJ/mol", "methods_and_checks": ["Each cluster is a free molecule, whose name gives the bond that breaks after a dash, or as atoms 1 and 2 of its SMILES, and one step's rate isn't a film's etch rate. The functionals' values are def2-TZVPD single points by PySCF 2.15.1, in SMD water unless another continuum is named, on B3LYP-D4's structures, which a learned potential proposed, and with B3LYP-D4's vibrations. Any CCSD(T) is Psi4 1.11's DLPNO, with MP2's correction to the basis limit and ωB97M-V's solvation. The separate reactants are the cluster alone, and the etchant with its waters, each at 1 mol/L but for water, which is pure. Every method's barrier is along the path whose top is the lowest found by ωB97M-V, though it may start from a minimum beside that path, and every method's highest free energy is on that same path, which needn't be the lowest by the other methods. These calculations missed their check against measurements. ωB97M-V's barriers are 13 kJ/mol (17%) off on average for molecules in water, and order 49 of 53 clearly different pairs rightly, but its differences are about as far off as the measured ones are large. Against films' etch rates it's 27 kJ/mol (30%) off for Si, Ge and their compounds, and 44 (54%) too low for metals' oxides. It orders only 24 of 35 clear pairs of films rightly, and wrongly makes nitride faster than silica in dilute HF, and Ge slower than Si in H₂O₂.", "A metal starts with at most four neighbours here, fewer than it has in many solids, and so may react far more easily than its film. Its levels include its uptake of water, which is taken to be fast, so they aren't like for like with a nonmetal's. It can take up only the case's own few waters, which it shares with any second metal, so it may still have too few."], "members": [{"member": "In(OH)₂(H₂O)–OIn(OH)₂(H₂O)", "ωB97M-V": -80.2, "PBE0-D3(BJ)": -68.9, "r²SCAN-D4": -92.2, "LC-ωPBE-D3(BJ)": -74.7, "ωB97M-V in C-PCM": -96.6}, {"member": "In(OH)₂(H₂O)–OGa(OH)₂(H₂O)", "ωB97M-V": -58.6, "r²SCAN-D4": -65.1, "LC-ωPBE-D3(BJ)": -46.7, "ωB97M-V in C-PCM": -81.3}, {"member": "In(OH)₂(H₂O)–OZn(OH)(H₂O)₂", "ωB97M-V": -55.8, "PBE0-D3(BJ)": -41.4, "r²SCAN-D4": -64.1, "LC-ωPBE-D3(BJ)": -44.9, "ωB97M-V in C-PCM": -61.4}, {"member": "In(OH)₂(H₂O)–OSn(OH)₃", "ωB97M-V": -99.5, "PBE0-D3(BJ)": -85.0, "r²SCAN-D4": -111.1, "LC-ωPBE-D3(BJ)": -96.3, "ωB97M-V in C-PCM": -110.0}]}, {"quantity": "the free energy of the whole reaction with the neutral reagent, between separate molecules with no explicit water at 25 °C, in kJ/mol", "methods_and_checks": ["Each cluster is a free molecule, whose name gives the bond that breaks after a dash, or as atoms 1 and 2 of its SMILES, and one step's rate isn't a film's etch rate. The functionals' values are def2-TZVPD single points by PySCF 2.15.1, in SMD water unless another continuum is named, on B3LYP-D4's structures, which a learned potential proposed, and with B3LYP-D4's vibrations. Any CCSD(T) is Psi4 1.11's DLPNO, with MP2's correction to the basis limit and ωB97M-V's solvation. The separate reactants are the cluster alone, and the etchant with its waters, each at 1 mol/L but for water, which is pure.", "Against eight measured equilibria, ωB97M-V's net reactions are 28 kJ/mol (109%) too favourable for the four in which HF replaces a borate's OH, and 6 (47%) off on average for the rest."], "members": [{"member": "In(OH)₂(H₂O)–OIn(OH)₂(H₂O)", "note": "The form of [OH][In]([OH])(<-[OH2])[O][In]([OH])([OH])<-[OH2] that is used has OH(In) and OH(In)(In) in place of the named form's O(In)(In) and OH₂(In), since none was found that is clearly lower by ωB97M-V.", "ωB97M-V": -13.1, "PBE0-D3(BJ)": -11.2, "r²SCAN-D4": -7.9, "LC-ωPBE-D3(BJ)": -13.2, "CCSD(T)": -13.7, "ωB97M-V in C-PCM": 2.3}, {"member": "In(OH)₂(H₂O)–OGa(OH)₂(H₂O)", "note": "The form of [OH][Ga]([OH])(<-[OH2])[O][In]([OH])([OH])<-[OH2] that is used has OH(Ga) and OH(Ga)(In) in place of the named form's O(Ga)(In) and OH₂(Ga), since none was found that is clearly lower by ωB97M-V.", "ωB97M-V": -10.4, "PBE0-D3(BJ)": -9.1, "r²SCAN-D4": -6.0, "LC-ωPBE-D3(BJ)": -11.0, "CCSD(T)": -12.6, "ωB97M-V in C-PCM": 4.4}, {"member": "In(OH)₂(H₂O)–OZn(OH)(H₂O)₂", "note": "The form of [OH][Zn](<-[OH2])(<-[OH2])[O][In]([OH])([OH])<-[OH2] that is used has OH(In) and OH(In)(Zn) in place of the named form's O(In)(Zn) and OH₂(In), since none was found that is clearly lower by ωB97M-V.", "ωB97M-V": 14.2, "PBE0-D3(BJ)": 18.5, "r²SCAN-D4": 19.8, "LC-ωPBE-D3(BJ)": 16.2, "CCSD(T)": 11.3, "ωB97M-V in C-PCM": 41.9}, {"member": "In(OH)₂(H₂O)–OSn(OH)₃", "ωB97M-V": -45.0, "PBE0-D3(BJ)": -45.0, "LC-ωPBE-D3(BJ)": -45.5, "CCSD(T)": -40.7, "ωB97M-V in C-PCM": -33.8}]}]}